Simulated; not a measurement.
{"material": "amorphous Zn₇₅Hf₂₅ oxide", "family": "amorphous oxide semiconductors", "design": {"base": "Zn", "second": "Hf", "second_percent": 25, "third": null, "third_percent": 0, "fourth": null, "fourth_percent": 0}, "nominal_atomic_percent": {"Hf": 11.11, "O": 55.56, "Zn": 33.33}, "method": "One cell of this glass, which learned potentials quenched from the melt and DFT then relaxed. One cell's values scatter about the glass's. Springs kept the hot anions from pairing. So fast a quench leaves more disorder than a real glass has, and the composition may really crystallise or unmix. VASP then calculated the cells in r²SCAN+rVV10 at one k-point, without spin. A cell counts as relaxed if no force is over 0.15 eV/Å. A learned potential proposes how the ions follow a strain or a field, and directions in which it slides are pinned. That can leave one cell's modulus a fifth too high. The moduli are Voigt's averages, an upper bound. Neighbours are counted within 1.32 times the cation's usual distance to its three nearest anions, and their means are over the cations. The mean bond length averages each kind of bond's median. The formation energy is from the elements' crystals and molecules, whose runs had their own cutoff and k-meshes, with no correction. The electrons' responses are plain r²SCAN's. The spectrum is of independent electrons on a finer mesh, with the empty bands raised by HSE06's shift. Tauc's line is fitted where α is 30,000 to 200,000 per cm, and no gap is given where it ends well below the cells' lowest transitions. The index is at 633 nm, from ε∞ in a finite field, with that spectrum's dispersion.", "check_against_measurements": {"summary": "Against measurements on dense films and bulk glasses of oxides and oxynitrides, this method's mean error, and its root-mean-square error in a change, were: density 1% low and 5% (45 cases); Young's modulus 18% low and 21% (29 cases); index 1% high and 3% (34 cases); dielectric constant κ 3% low and 37% (76 cases); Tauc gap 13% low and 23% (31 cases, and 1 with no value). Over amorphous materials of all sorts, they were 1% high and 2% for 50 bond lengths, and 1% high and 13% for 53 coordination numbers. No formation energy or thermal conductivity was compared.", "properties": {"density": {"bar": "met", "least_change_taken_as_resolved": "12%"}, "Young's modulus": {"bar": "missed, with an error in a change of 21% (23% among films), against a bar of 11% and 64% for predicting no change", "least_change_taken_as_resolved": "26%"}, "refractive index": {"bar": "missed, with an error in a change of 4.1% among films, against a bar of 3.5% and 19% for predicting no change", "least_change_taken_as_resolved": "7%"}, "dielectric constant κ": {"bar": "missed, with an error in a change of 37% (45% among films), against a bar of 15% and 90% for predicting no change", "least_change_taken_as_resolved": "57%"}, "mean bond length": {"bar": "missed, with an error in a change of 2.7% among films, against a bar of 2% and 22% for predicting no change", "least_change_taken_as_resolved": "4%"}, "mean coordination number": {"bar": "missed, with an error in a change of 13% (15% among films), against a bar of 10% and 69% for predicting no change", "least_change_taken_as_resolved": "17%"}}}, "atoms_in_the_cell": {"Hf": 11, "O": 55, "Zn": 33}, "density_g_per_cm3": 7.003, "youngs_modulus_gpa": 107.419, "mean_coordination": 4.727, "mean_bond_length_angstrom": 2.026, "formation_energy_ev_per_atom": -2.259, "bulk_modulus_gpa": 109.693, "shear_modulus_gpa": 40.178, "failures": [], "structure_from_the_learned_potential": {"cubic_cell_side_angstrom": 10.606, "positions_angstrom": {"Hf": [[4.479, 6.552, 4.906], [8.693, 0.894, 5.729], [10.563, 6.161, 4.028], [5.883, 2.056, 4.688], [4.937, 9.239, 0.703], [3.658, 3.635, 7.564], [6.719, 1.738, 0.931], [7.51, 7.159, 2.73], [0.548, 3.822, 6.246], [0.703, 3.646, 9.54], [6.314, 5.415, 10.087]], "O": [[9.958, 5.295, 10.021], [9.109, 0.218, 3.888], [3.312, 7.251, 8.517], [0.674, 5.913, 2.214], [3.289, 9.92, 9.983], [7.24, 3.333, 10.268], [1.55, 10.317, 4.277], [4.912, 5.122, 0.962], [4.758, 4.607, 8.912], [5.316, 3.409, 6.177], [10.525, 3.183, 0.892], [5.903, 6.732, 6.373], [4.635, 2.201, 0.615], [4.172, 0.935, 4.717], [8.948, 9.295, 9.545], [6.033, 9.225, 7.636], [7.556, 5.864, 1.069], [10.563, 1.845, 5.941], [3.002, 5.712, 3.688], [8.843, 7.412, 7.558], [5.805, 6.171, 3.439], [7.645, 3.348, 2.224], [6.012, 0.119, 10.327], [0.012, 3.949, 4.222], [7.831, 1.34, 7.833], [3.551, 5.392, 6.287], [2.544, 2.662, 9.23], [7.827, 2.709, 5.155], [6.742, 0.296, 5.441], [6.474, 8.771, 1.929], [3.857, 10.286, 2.029], [8.524, 0.797, 0.694], [6.092, 7.399, 9.753], [3.466, 7.752, 0.949], [9.261, 7.941, 1.946], [4.233, 8.502, 4.939], [2.093, 4.809, 0.181], [6.307, 1.083, 2.798], [4.512, 1.605, 7.917], [0.896, 7.86, 10.222], [0.424, 10.195, 1.438], [2.405, 2.91, 5.886], [10.494, 8.114, 4.548], [2.08, 10.561, 7.218], [9.715, 10.019, 6.71], [10.586, 1.608, 9.33], [9.866, 3.785, 7.846], [2.171, 2.61, 2.925], [1.156, 8.109, 7.331], [8.631, 5.801, 3.848], [4.84, 3.267, 3.406], [1.713, 4.551, 7.92], [7.39, 5.021, 8.29], [0.512, 5.798, 5.927], [7.507, 8.407, 4.467]], "Zn": [[3.428, 9.891, 3.88], [1.257, 4.09, 2.039], [10.492, 1.316, 0.924], [8.719, 3.723, 3.789], [9.11, 9.47, 0.85], [6.293, 4.916, 6.743], [3.422, 0.945, 6.414], [3.76, 3.813, 10.588], [10.351, 6.741, 0.731], [3.181, 3.84, 4.271], [1.261, 1.618, 4.338], [2.055, 6.411, 7.13], [10.359, 8.348, 8.59], [7.487, 8.365, 8.671], [3.847, 1.674, 2.355], [7.97, 3.15, 8.398], [2.564, 9.062, 8.388], [8.766, 4.209, 0.779], [9.258, 5.699, 8.223], [6.042, 9.039, 5.693], [2.451, 6.617, 10.119], [1.917, 9.238, 0.677], [6.068, 0.466, 8.22], [8.943, 8.25, 5.817], [0.47, 0.852, 7.642], [3.604, 6.18, 1.975], [6.036, 4.465, 2.455], [3.707, 1.157, 9.708], [8.853, 0.598, 9.292], [0.965, 9.337, 5.873], [10.533, 9.621, 3.265], [5.091, 7.464, 8.003], [7.317, 10.123, 3.355]]}}, "structure_relaxed_by_dft": {"cubic_cell_side_angstrom": 10.584, "positions_angstrom": {"Hf": [[4.451, 6.539, 4.9], [8.671, 0.897, 5.724], [10.562, 6.147, 4.019], [5.87, 2.055, 4.676], [4.971, 9.158, 0.628], [3.657, 3.619, 7.552], [6.709, 1.753, 0.932], [7.499, 7.152, 2.739], [0.551, 3.804, 6.24], [0.695, 3.631, 9.531], [6.287, 5.417, 10.07]], "O": [[9.947, 5.304, 10.001], [9.086, 0.224, 3.873], [3.3, 7.211, 8.502], [0.7, 5.922, 2.203], [3.328, 9.875, 9.934], [7.215, 3.349, 10.242], [1.55, 10.29, 4.259], [4.898, 5.106, 0.962], [4.743, 4.601, 8.903], [5.307, 3.403, 6.174], [10.494, 3.193, 0.906], [5.891, 6.739, 6.346], [4.642, 2.183, 0.606], [4.159, 0.937, 4.678], [8.925, 9.281, 9.534], [6.003, 9.207, 7.625], [7.531, 5.868, 1.068], [10.543, 1.838, 5.929], [2.966, 5.689, 3.708], [8.813, 7.407, 7.558], [5.781, 6.17, 3.429], [7.638, 3.333, 2.207], [6.027, 0.106, 10.289], [0.041, 3.931, 4.199], [7.815, 1.338, 7.804], [3.549, 5.372, 6.288], [2.532, 2.646, 9.225], [7.815, 2.717, 5.157], [6.72, 0.292, 5.425], [6.466, 8.767, 1.932], [3.833, 10.225, 1.97], [8.507, 0.8, 0.697], [6.027, 7.438, 9.792], [3.466, 7.72, 0.952], [9.251, 7.935, 1.961], [4.191, 8.487, 4.945], [2.084, 4.793, 0.177], [6.29, 1.098, 2.79], [4.492, 1.611, 7.888], [0.913, 7.892, 10.205], [0.436, 10.18, 1.433], [2.403, 2.889, 5.878], [10.481, 8.088, 4.543], [2.073, 10.531, 7.209], [9.697, 10.0, 6.698], [10.566, 1.606, 9.325], [9.832, 3.771, 7.838], [2.176, 2.579, 2.895], [1.141, 8.081, 7.309], [8.623, 5.79, 3.837], [4.835, 3.265, 3.394], [1.702, 4.521, 7.904], [7.358, 5.042, 8.273], [0.483, 5.78, 5.927], [7.498, 8.386, 4.463]], "Zn": [[3.428, 9.858, 3.828], [1.263, 4.081, 2.042], [10.463, 1.324, 0.947], [8.717, 3.709, 3.774], [9.096, 9.463, 0.856], [6.292, 4.919, 6.702], [3.416, 0.926, 6.387], [3.748, 3.792, 10.571], [10.344, 6.754, 0.724], [3.171, 3.803, 4.254], [1.258, 1.609, 4.321], [2.04, 6.387, 7.12], [10.338, 8.332, 8.585], [7.459, 8.365, 8.665], [3.854, 1.632, 2.34], [7.942, 3.155, 8.373], [2.55, 9.025, 8.37], [8.756, 4.232, 0.78], [9.239, 5.687, 8.192], [6.023, 9.014, 5.68], [2.444, 6.61, 10.116], [1.978, 9.252, 0.723], [6.046, 0.475, 8.207], [8.933, 8.228, 5.818], [0.47, 0.843, 7.637], [3.577, 6.145, 1.985], [6.036, 4.465, 2.454], [3.69, 1.144, 9.692], [8.824, 0.609, 9.281], [0.977, 9.314, 5.853], [10.508, 9.592, 3.252], [5.066, 7.454, 7.981], [7.296, 10.107, 3.339]]}}, "run_times": ["melt and quench on the learned potential PET-MAD-S 1.6 (with VASP's single points, to correct its pressure), 3 runs (99 atoms): 2,406 to 2,497 s each on 16 vCPUs (AMD EPYC, Intel Xeon).", "r²SCAN+rVV10 relaxation in VASP, 6 runs (99 atoms): 734 to 2,213 s each on 16 vCPUs (AMD EPYC, Intel Xeon).", "r²SCAN response to a field in VASP, 4 runs (99 atoms): 1,630 to 2,571 s each on 16 vCPUs (AMD EPYC).", "r²SCAN+rVV10 force constants in VASP, 4 runs (99 atoms): 1,437 to 1,540 s each on 16 vCPUs (AMD EPYC).", "r²SCAN+rVV10 elastic constants in VASP, 6 runs (99 atoms): 1,589 to 2,805 s each on 16 vCPUs (AMD EPYC, Intel Xeon).", "HSE06 levels in VASP, 4 runs (99 atoms): 147 to 275 s each on 16 vCPUs (AMD EPYC).", "r²SCAN optical spectrum in VASP, 4 runs (99 atoms): 1,255 to 2,433 s each on 16 vCPUs (AMD EPYC, Intel Xeon).", "melt and quench on the learned potential PET-MAD-S 1.6, 3 runs (99 atoms): 2,186 to 2,380 s each on 16 vCPUs (AMD EPYC, Intel Xeon)."]}